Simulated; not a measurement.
{"step": "cyclo[CCCHCHCCHCHCH]* → CHCHCCCHCHCCH*", "face": "Rh(100)", "about": "Part of a network of reactions for the thermal atomic layer deposition of Rh on itself. The slab was cut from the crystal at rev-vdW-DF2's lattice (a = 3.811 Å), and is 7.6 Å thick, with its lowest 60% of atoms held. In rev-vdW-DF2 its surface energy is 14% above that of the lowest face that was tried, (111). In rev-vdW-DF2's tests of this slab with Cl, CO and an adatom, a finer k-mesh than the energies' moved an energy of adsorption by up to 0.01 eV (0.6%), a wider cell (where the site was the same) by 0.007 eV (0.4%), and more held layers by 0.02 eV (1.1%), where the percentages are of those energies' mean size.", "method": "Plane-wave PAW DFT in our DFT code. rev-vdW-DF2 made the structures and vibrations, from starts that learned potentials proposed, and r²SCAN+rVV10, optB88-vdW and RPBE are single points on those structures. optB88-vdW is close kin to rev-vdW-DF2, so their agreement shows little, and RPBE has no dispersion, so it binds large fragments too weakly. A star marks what is adsorbed. Each fragment is alone in its cell on a clean face, where a film that grows is crowded and rough. Energies are electronic, with no zero-point energy unless they say so. The slab is Rh80, with its lowest 48 atoms held, in a cell of 1.16 nm² by 25 Å, with a dipole correction. Its k-mesh is 2×2 shifted for structures and 3×3 for energies, which are extrapolated from a Gaussian smearing of 0.2 eV. Each energy had a search for lower electronic states. rev-vdW-DF2's also tested for a magnet, and the other methods have spin only where it found one. Wavenumbers are with the slab held still, so by the reduced mass the stretch of a bond to one of its atoms is too low, by up to about half where that atom is much the lighter. Reactants and products are each at their lowest found, and apart, from runs that aren't among those timed here. Atoms count as bonded within 1.22 times the sum of their covalent radii plus 0.1 Å, and hollows of different stacking aren't told apart.", "search": "The learned potential PET-MAD began 18 scans and 40 guesses with the bonds half made, and refined the lowest, which it also tried at 24 other places. Another learned potential climbed from 32 copies of the lowest tops. DFT tried 3 of the lowest paths, and a lower one may exist. Moves between sites and conformers are taken to be faster than the step. One calculator jumped between all these structures, which is the likely cause of any warning on its trajectory's energy.", "known_errors": ["Against 15 barriers of small molecules on Ru, Rh, Ir and NiAl, derived from measurements (three are those of functionals that match molecular beams, one of them RPBE), the mean absolute error was 0.41 eV (46% of the mean size) in rev-vdW-DF2, 0.50 (55%) in r²SCAN+rVV10, 0.35 (39%) in optB88-vdW and 0.16 (18%) in RPBE. On average rev-vdW-DF2 put the 7 from the gas 0.56 eV (77%) too low, the 5 splittings on the surface 0.29 eV (31%) too low and the 3 recombinations 0.28 eV (22%) too high. In rev-vdW-DF2, 29 differences between them of over 0.2 eV (0.87 on average) were 58% off, and 86% had the right sign. So rev-vdW-DF2 missed our pass mark (0.2 eV and 25%, with differences under 50% off and 85% right in sign). RPBE met it. Trends between faces are barely tested. No measured case had a halogen, a precursor or a large ligand, or was on Mo or a silicide.", "A random 162 steps were searched again on PET-MAD alone, about three times as hard and from another seed. In rev-vdW-DF2 its top was over 0.1 eV lower (about 14% of a typical barrier) in 24, and that much higher in 11. Only 10 of the lower ones were converged saddles that lead to the products, and those were at most 0.5 eV lower.", "As a test of the program alone, VASP made r²SCAN+rVV10 single points on the same structures for 1099 steps of smaller fragments without spin. Its barriers differed from our DFT code's by a mean 0.004 eV (0.6% of their mean size), and by at most 0.03."], "outcome": "The top is a saddle that was converged on DFT's forces, with a negative curvature along its mode. DFT relaxations from its two sides gave the structures before and after it. Those could stop at 0.05 eV/Å, so either may be a shelf and no true minimum.", "top_above_the_reactants_eV": {"rev-vdW-DF2": 0.87, "r²SCAN+rVV10": 0.93, "optB88-vdW": 0.92, "RPBE": 0.95, "range": "0.08 eV, 9% of their mean size (0.06 eV without RPBE)"}, "reaction_energy_eV": {"rev-vdW-DF2": -1.08, "r²SCAN+rVV10": -1.11, "optB88-vdW": -1.09, "RPBE": -1.14, "range": "0.06 eV, 5% of their mean size (0.03 eV without RPBE)", "signs": "agree"}, "rates": {"about": "By transition-state theory, at kT/h over the highest in free energy of the top and the two sides, with no tunnelling, diffusion or count of equivalent paths. Where two fragments meet, a constant is per site, and is to be multiplied by both coverages. The adsorbate's atoms vibrate harmonically on a rigid slab, with imaginary modes and those under 50 cm⁻¹ raised to that, which understates the entropy of what is loosely bound.", "°C": [200, 300, 400], "forward": {"rev-vdW-DF2_zero_point_change_to_the_top_eV": -0.12, "rev-vdW-DF2_prefactor_over_the_top_at_300_°C_per_s": "1.9e+13", "log10_rate_constant_per_s": {"rev-vdW-DF2": [5.2, 6.7, 7.8], "r²SCAN+rVV10": [4.6, 6.2, 7.3], "optB88-vdW": [4.7, 6.3, 7.4], "RPBE": [4.3, 6.0, 7.2], "range": [0.9, 0.7, 0.6], "range_without_RPBE": [0.6, 0.5, 0.5]}}, "backward": {"rev-vdW-DF2_zero_point_change_to_the_top_eV": -0.01, "rev-vdW-DF2_prefactor_over_the_top_at_300_°C_per_s": "7.5e+12", "log10_rate_constant_per_s": {"rev-vdW-DF2": [-7.9, -4.2, -1.7], "r²SCAN+rVV10": [-8.8, -5.0, -2.3], "optB88-vdW": [-8.5, -4.8, -2.1], "RPBE": [-9.4, -5.5, -2.7], "range": [1.5, 1.3, 1.0], "range_without_RPBE": [0.9, 0.8, 0.6]}}}, "in_rev-vdW-DF2": {"apart": {"cyclo[CCCHCHCCHCHCH]*": "C to 2 Rh (×3); C to 1 Rh (×5)", "CHCHCCCHCHCCH*": "C to 2 Rh (×5); C to 1 Rh"}, "along_the_path": {"before": {"eV_against_the_top_on_the_structures_mesh": -0.7, "parting_C5–C7_Å": 1.46, "bonded": "C to 2 Rh (×3); C to 1 Rh (×5)"}, "top": {"eV_against_the_top_on_the_structures_mesh": 0.0, "parting_C5–C7_Å": 1.91, "bonded": "C to 2 Rh (×4); C to 1 Rh (×3)"}, "after": {"eV_against_the_top_on_the_structures_mesh": -1.29, "parting_C5–C7_Å": 3.0, "bonded": "C to 2 Rh (×5); C to 1 Rh (×3)"}}, "at_the_top": {"bonds_to_the_slab_Å": {"C1–Rh(s)": [1.98, 2.19], "C2–Rh(s)": [1.99, 2.09], "C5–Rh(s)": [2.04], "C7–Rh(s)": [2.07, 2.39], "C9–Rh(s)": [2.03, 2.04], "C10–Rh(s)": [2.24], "C12–Rh(s)": [2.34]}, "own_bonds_Å": {"C1–C2": 1.4, "C2–C3": 1.44, "C3–C5": 1.43, "C5–C7": 1.91, "C7–C9": 1.42, "C9–C10": 1.45, "C1–C12": 1.45, "C10–C12": 1.46}, "bader_charge_e": -0.72, "bader_charges_e": {"C1": -0.19, "C2": -0.2, "C3": -0.03, "C5": -0.14, "C7": -0.17, "C9": -0.2, "C10": -0.05, "C12": -0.05}, "work_function_eV": {"clean": 5.37, "with_it": 4.43}, "d_band_centre_of_the_bonded_atoms_when_clean_eV": -1.69, "largest_move_of_a_slab_atom_Å": 0.17, "wavenumbers_cm-1": "550i 104 168 211 238 274 330 356 405 432 450 488 512 570 605 636 693 729 744 757 802 821 875 918 994 1033 1063 1115 1192 1220 1261 1302 1359 1445 2992 3008 3020 3024 3060", "structure_Å": "C1 0.00 0.00 1.53; C2 -1.11 0.85 1.50; C3 -2.36 1.09 2.18; H4 -2.37 1.78 3.03; C5 -3.55 0.35 1.91; H6 -4.38 0.51 2.61; C7 -3.37 -1.54 1.70; H8 -3.90 -1.87 2.61; C9 -2.00 -1.83 1.44; C10 -0.79 -2.27 2.09; H11 -0.79 -3.05 2.87; C12 0.30 -1.29 2.11; H13 1.11 -1.42 2.83; Rh(s) 1.34 -0.50 0.16; Rh(s) -1.44 -0.54 -0.03; Rh(s) -1.38 2.26 0.11; Rh(s) -4.11 -0.44 0.11; Rh(s) -4.09 -3.14 0.09; Rh(s) -1.33 -3.23 0.14"}}, "run_times": ["a search for a fragment's poses with the learned potential PET-MAD (93 atoms): 670 s on 16 vCPUs (Intel Xeon).", "a search for a step's saddles with the learned potential PET-MAD (93 atoms): 518 s on 16 vCPUs (AMD EPYC).", "rev-vdW-DF2 search for a saddle and its ends in our DFT code, with the learned potential PET-MAD choosing the steps, 2 runs (93 atoms): 546 to 836 s each on 16 vCPUs (Intel Xeon).", "rev-vdW-DF2 relaxation of a slab in our DFT code (80 atoms): 67 s on 16 vCPUs (Intel Xeon).", "rev-vdW-DF2 single point on a slab in our DFT code, with a search for lower electronic states, 3 runs (80 to 93 atoms): 36 to 576 s each on 16 vCPUs (AMD EPYC, Intel Xeon).", "r²SCAN+rVV10 single point on a slab in our DFT code, with a search for lower electronic states, 2 runs (80 to 93 atoms): 157 to 447 s each on 16 vCPUs (AMD EPYC, Intel Xeon).", "optB88-vdW single point on a slab in our DFT code, with a search for lower electronic states, 2 runs (80 to 93 atoms): 129 to 275 s each on 16 vCPUs (Intel Xeon).", "RPBE single point on a slab in our DFT code, with a search for lower electronic states, 2 runs (80 to 93 atoms): 112 to 153 s each on 16 vCPUs (Intel Xeon).", "searches for saddles and their ends with a learned potential, and not DFT (93 atoms): 15 s on one shared H100.", "rev-vdW-DF2 force constants of an adsorbate by finite differences in our DFT code, 3 runs (93 atoms): 642 to 1,058 s each on 16 vCPUs (AMD EPYC, Intel Xeon)."]}